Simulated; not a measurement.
{"formula": "C10H12CuN4O4", "space_group": "P2_1/c", "property": "magnetic ground state among collinear orders", "method": {"name": "r²SCAN+rVV10", "program": "dft", "known_error": "On insulators without a U in our tests, it told rightly whether a magnet has a net moment or is an antiferromagnet in 124 of 135, missed measured ordered moments by 0.4 μB on average, and gave an order to 9 of 22 that really have none. Its competing phases and elements may have used one too. Put on one zero, their energies agreed within 0.13 meV per atom in nine of ten, but about one magnetic run in fifty ended in another state."}, "notes": ["The moments are spins alone, and a site's is that within a sphere whose radius is about 0.4 of its atom's shortest bond.", "A label such as O1 counts that element's sites, in the structure's order.", "r²SCAN binds monovalent Cu in oxides too weakly against divalent Cu and the metal, by about 0.1 eV for each Cu atom in our test against measurement. So it makes Cu₂O unstable against CuO and Cu, though the real one is stable.", "Without a U, the gap in r²SCAN+rVV10 of a compound with moments on an open d shell can be several times too narrow."], "caution": "Some of these results are doubtful; see the notes after them.", "values": {"magnetic_order": "antiferromagnetic", "kind_of_order_is_decided_in_this_method": true, "net_moment_μB_per_formula_unit": 0.0, "site_moments_μB": {"Cu": [0.65, -0.65], "O1": [0.07, -0.07], "N1": [0.05, -0.05]}, "list_of_orders": [{"order": "the ground state's order (spins opposed in all of the Cu–Cu pairs at 4.72 Å and half at 8.11 Å)", "energy_meV_per_magnetic_atom": -1.6}, {"order": "spins opposed in none of the Cu–Cu pairs at 4.72 Å and half at 8.11 Å", "energy_meV_per_magnetic_atom": -1.6}, {"order": "spins opposed in all of the Cu–Cu pairs at 4.72 Å and none at 8.11 Å", "energy_meV_per_magnetic_atom": 0.0}, {"order": "spins opposed in none of the Cu–Cu pairs at 4.72 Å and all at 8.11 Å", "energy_meV_per_magnetic_atom": 0.0}, {"order": "parallel spins", "energy_meV_per_magnetic_atom": 0}]}, "structure": {"cell": {"a": 4.716, "b": 13.313, "c": 9.261, "beta": 97.61}, "sites": [["Cu", "2a", 0, 0, 0], ["C", "4e", 0.025, 0.0086, 0.2925], ["C", "4e", 0.0757, 0.5308, 0.0624], ["C", "4e", 0.2541, 0.202, 0.0792], ["C", "4e", 0.4358, 0.7205, 0.5768], ["C", "4e", 0.4509, 0.2302, 0.534], ["O", "4e", 0.1322, 0.5451, 0.3191], ["O", "4e", 0.2443, 0.542, 0.7851], ["N", "4e", 0.2472, 0.1176, 0.0007], ["N", "4e", 0.4369, 0.1305, 0.9059], ["H", "4e", 0.0401, 0.611, 0.0408], ["H", "4e", 0.1151, 0.2092, 0.1622], ["H", "4e", 0.3073, 0.5201, 0.0747], ["H", "4e", 0.2771, 0.7422, 0.6446], ["H", "4e", 0.4886, 0.0739, 0.8394], ["H", "4e", 0.5093, 0.1568, 0.5773]], "relaxed_in": "r²SCAN+rVV10", "starting_structure": "a measured one from the Crystallography Open Database"}, "ground_state": {"method": "r²SCAN+rVV10", "program": "dft", "energy_above_hull_meV_per_atom": 228}, "notes_on_the_results": {"notes": ["By their coarse meshes of k-points, the list's energies can be several meV off.", "Its volume ends 6% smaller than in the measured structure from which it began. The calculation leaves out thermal and zero-point expansion.", "Spins are opposed in all of the Cu–Cu pairs at 4.72 Å. The spins form (1 0 −1) layers 2.2 Å apart, two up and two down.", "This is the lowest state found from seven collinear starts. The list's distances and energies, per Cu, are from rougher runs with fewer k-points, on the structure relaxed from parallel spins. With the full k-points, and relaxed only where that promised a gain, this state lies 1.6 meV per Cu below parallel spins. Relaxing this order promised next to no gain, so its structure is the one to which the parallel start relaxed. The list leaves out further states, from 0.0 up."]}}